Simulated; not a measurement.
{"formula": "CsCu2F4", "space_group": "C2/c", "property": "relaxed structure and formation energy", "method": {"name": "r²SCAN+U (U = 3 eV on Cu)", "program": "dft", "known_error": "On oxides, oxysalts and halides of mono- and divalent Cu in our tests, each left out of the fit of its elements' energies, it missed measured formation enthalpies by 0.02 eV per atom on average. Its competing phases and elements may have used any of our builds. Put on one zero, their energies agreed within 0.13 meV per atom in nine of ten, but about one magnetic run in fifty ended in another state."}, "notes": ["A learned potential took the relaxation's first steps, and DFT finished it. No distortion of lower symmetry was looked for, except any that an order of spins or orbitals brings, so the crystal may be unstable against one.", "The hull is built from a list of measured and predicted phases of these elements, in the same method. Most of those were relaxed by a learned potential and then loosely by DFT, which in a few left the potential's cell as it was.", "The energies of the metals with a U, and of O₂, F₂ and Cl₂, each have a shift that is fitted to measured formation enthalpies.", "A label such as Cu1 counts that element's sites, in the structure's order.", "The formation energy is relative to bcc Cs, Cu's fitted energy and F₂'s fitted energy.", "Its gap is called direct or indirect in the zone of the magnetic cell, which is twice as large as the crystal's primitive cell and folds its bands.", "In our tests on five chlorides and bromides, the gap in r²SCAN with a U was up to 1.5 eV too narrow. We have tested no fluoride, whose gap may be several eV too narrow.", "r²SCAN+U can choose the wrong magnetic order, or give one to a crystal that really has none.", "With a U, an order of the d orbitals can distort a crystal far more than it really does."], "caution": "Some of these results are doubtful; see the notes after them.", "values": {"formation_energy_eV_per_atom": -1.999, "energy_above_hull_meV_per_atom": 108, "band_gap_eV": 0.62, "gap_is_direct": false, "least_direct_gap_eV": 0.64, "density_g_per_cm3": 4.73, "volume_Å3_per_atom": 16.86, "magnetic_order": "antiferromagnetic", "kind_of_order_is_decided_in_this_method": false, "net_moment_μB_per_formula_unit": 0.0, "dimensions_of_bonding": 3, "is_polar": false, "nearest_neighbours_Å": {"Cu–F": 1.89, "Cs–F": 2.96}, "neighbours": {"Cs": "8 F at 2.96 to 3.04 Å", "Cu1": "4 F (2 at 2.04 and 2 at 2.10 Å) [CuF₄ square, angles 85 to 95°]", "Cu2": "4 F (2 at 1.89 and 2 at 1.91 Å) [CuF₄ square]", "F1": "2 Cu at 1.91 and 2.04 Å (135° apart) and 2 Cs at 3.00 and 3.03 Å", "F2": "2 Cu at 1.89 and 2.10 Å (120° apart) and 2 Cs at 2.96 and 3.04 Å"}, "shortest_distances_of_other_pairs_Å": {"Cu–Cu": 3.24, "Cs–Cu": 3.72}, "lowest_mixture_of_other_formulas": [{"formula": "CsCu2F5", "space_group": "P2_1/c", "share_of_atoms": 0.643, "formation_energy_eV_per_atom": -2.2}, {"formula": "Cs7Cu6F19", "space_group": "P2_1/c", "share_of_atoms": 0.286, "formation_energy_eV_per_atom": -2.425, "structure_is_from": "the Materials Project"}, {"formula": "Cu", "share_of_atoms": 0.071}], "energy_above_that_mixture_meV_per_atom": 108}, "structure": {"cell": {"a": 8.944, "b": 10.558, "c": 6.481, "beta": 129.54}, "sites": [["Cs", "4e", 0, 0.3708, 0.25], ["Cu", "4a", 0, 0, 0], ["Cu", "4c", 0.25, 0.25, 0], ["F", "8f", 0.128, 0.171, 0.6623], ["F", "8f", 0.2404, 0.4071, 0.8506]], "relaxed_in": "r²SCAN+U (U = 3 eV on Cu)", "before_relaxation": {"source": "a calculated one from the Alexandria database", "space_group": "I4_1/a", "origin_choice": 2, "cell": {"a": 6.862, "c": 10.563}, "sites": [["Cs", "4a", 0, 0.25, 0.125], ["Cu", "8d", 0, 0, 0.5], ["F", "16f", 0.1457, 0.0134, 0.6622]]}}, "notes_on_the_results": {"notes": ["As its structure relaxed, its spins took another pattern, or gathered on other atoms, than in any order that was first compared. In most such crystals with a gap, another of our runs found a state with parallel spins that lay nearly as low, or lower. So its lead over parallel spins may not measure their coupling, and the kind of order isn't decided.", "The crystal's relaxation began in space group I4_1/a with 14 atoms in the primitive cell, and didn't keep that symmetry.", "Through its 4 F, each Cu shares corners with 4 Cu (Cu–F–Cu 120 to 135°). That count leaves out Cs.", "Another structure of this formula, one from Alexandria in space group I4_1/a, lies 7 meV per atom above the crystal.", "The lowest calculated mixture of competing phases rests on the fitted energy of Cu, with which that metal's compounds are usually off by 0.1 eV for each of its atoms, and seldom by over 0.3. Alloys and other metal-rich compounds of Cu are left out in r²SCAN+U, and one of them might lower the mixture.", "Against the structure on which the magnetic orders were first compared, the lowest one's relaxation strains the crystal by up to 7.9% and shifts atoms by up to 0.19 Å.", "Occupations of the d shells' natural orbitals, out of 1 for each spin, with U = 3 eV on Cu: Cu1, majority 1.00 × 3, 0.99, 0.96 and minority 1.00 × 3, 0.96, 0.93; Cu2, majority 1.00 × 2, 0.99 × 2, 0.98 and minority 1.00 × 2, 0.99, 0.98, 0.33.", "The electrons with a U may settle in several states, and this is the lowest that a search found in this cell. The orbitals with a U have less symmetry than the starting structure, and the atoms were free to follow."]}, "run_times": {"relaxation_and_ground_state": ["The learned potential PET-MAD, first guess at the structure, which DFT may not use (14 atoms): 14 s on 4 vCPUs (AMD EPYC).", "r²SCAN+U single point, 16 runs: from 9 s (14 atoms, 75 k-points, light settings) to 66 s (28 atoms, 18 k-points, spin-polarised, light settings) on 4 vCPUs (Intel Xeon), summing to 8.4 min.", "r²SCAN+U single point, 18 runs (spin-polarised): from 10 s (14 atoms, 432 k-points) to 3.0 min (28 atoms, 216 k-points) on 16 vCPUs, summing to 11 min.", "r²SCAN+U search for the lowest filling of the orbitals, 3 runs (spin-polarised, light settings): from 73 s (28 atoms, 8 k-points) to 3.3 min (14 atoms, 12 k-points) on 4 vCPUs (Intel Xeon), summing to 6.8 min.", "r²SCAN+U relaxation, 6 runs (spin-polarised): from 31 s (14 atoms, 200 k-points, 6 steps) to 4.8 min (28 atoms, 96 k-points, 15 steps) on 16 vCPUs, summing to 11 min.", "r²SCAN+U single point with band energies, 2 runs (28 atoms, 216 k-points, spin-polarised): 2.7 min (bands at 66 k-points) and 3.8 min (bands at 106 k-points) on 16 vCPUs (Intel Xeon).", "Together these used 8.7 vCPU-hours."]}}